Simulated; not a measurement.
{"formula": "Pd2Pt7GaSb2", "space_group": "Cmmm", "property": "optical response and colour of a metal", "method": {"name": "r²SCAN", "program": "dft", "known_error": "In our tests on 21 metals, its reflectance near 633 nm missed the measured one by 4 percentage points in the median, but by 19 to 28 in copper, TiN and AuAl₂, and in an earlier test by 38 in VN."}, "notes": ["The spectrum is that of independent particles, without local fields or spin–orbit coupling. The free electrons' damping isn't calculated, but taken as 0.1 eV. The transitions between bands are smeared by 0.1 eV, and their lifetimes, which would smooth peaks and dips, are left out.", "A reflectance is a flat surface's at normal incidence, and the colour is that of its mirror reflection in daylight. They and ε are means over polarisations. The film is free-standing and has that mean ε, and the sunlight is AM1.5G. The sphere is far smaller than the wavelength, and a value for a range is a mean over photon energy.", "The lowest plasmon is taken as the first energy at which ε₁ rises through zero with an ε₂ under 2, or under 5 if that zero is sharp. The strongest peak of energy loss can lie far higher. Over 8 eV ε₁ often grazes zero, so the plasmon can be many eV wide, and another zero could have counted. Its energy hasn't been tested against measurement."], "values": {"unscreened_plasma_energy_of_free_electrons_eV": 3.59, "least_unscreened_plasma_energy_over_polarisations_eV": 2.46, "polarisation_of_plasmon_and_onset": "along a", "lowest_plasmon_eV": 19.65, "interband_onset_eV": null, "reflectance_percent": {"450 nm": 61, "550 nm": 61, "633 nm": 63, "650 nm": 63}, "permittivity_at_633_nm": {"ε1": -3.1, "ε2": 33}, "interband_ε2": {"0.5 eV": 53, "0.75 eV": 41, "1 eV": 38, "1.25 eV": 38, "1.5 eV": 43, "2 eV": 31, "3 eV": 17, "5 eV": 7.5}, "plasmonic_quality_−ε1/ε2_at_633_nm": 0.09, "colour_CIELAB": {"L*": 83, "a*": 0, "b*": 1, "C*": 1}, "sunlight_absorbed_by_an_opaque_piece_percent": 38, "daylight_through_a_10_nm_film_percent": 14, "width_of_hyperbolic_range_eV": 0.0, "absorption_of_a_small_sphere_in_water_um2_per_um3": {"400 to 700 nm": 11, "700 to 1350 nm": 3.2}, "mean_interband_ε2_from_800_to_2500_nm": 41}, "structure": {"cell": {"a": 5.496, "b": 5.612, "c": 12.812}, "sites": [["Pd", "4k", 0, 0, 0.3059], ["Pt", "2a", 0, 0, 0], ["Pt", "4j", 0, 0.2367, 0.5], ["Pt", "8m", 0.25, 0.25, 0.1493], ["Ga", "2b", 0.5, 0, 0], ["Sb", "4l", 0, 0.5, 0.3267]], "relaxed_in": "r²SCAN", "starting_structure": "a calculated one from the Alexandria database"}, "ground_state": {"method": "r²SCAN", "program": "dft", "energy_above_hull_meV_per_atom": 79, "magnetic_order": "none"}, "notes_on_the_results": {"notes": ["The free electrons' plasma energy is 3.59 eV (4.3 along a, 3.8 along b and 2.5 along c). The plasmon is given for light polarised along a, where the crystal conducts best. That polarisation's ε₁ first rises through zero at 1.06 eV, but with an ε₂ of 40 that is too damped to count as a plasmon. The lowest zero that is sharp, or has little loss, is the plasmon at 19.65 eV.", "For light polarised along a, the ε₂ of the transitions between bands is already over 1 at 0.3 eV, the lowest energy that is looked at, so no onset is given. A clear window, in which it stays under 1 just above the plasmon, is looked for only where the plasmon lies under 5 eV.", "At 633 nm, by axis, ε is −10 + 31i along a, 6.4 + 28i along b and −5.6 + 40i along c. Depending on the polarisation, it reflects 67% along a, 56% along b and 67% along c, a contrast of 10 points by the unrounded values.", "The absorption of a small sphere of it in water has no strong, clear peak between 0.5 and 5 eV, but rises to 67 μm² per μm³ by 5 eV. The sphere's plasmon needs ε₁ near −3.5 and a small ε₂.", "From 0.3 eV, the lowest energy that is looked at, to 1.05 eV, ε₁ is negative for one polarisation and positive for another, and that is the widest of several such stretches. But to count as hyperbolic it has to be larger in size than ε₂ in both, and no such range is 0.05 eV wide. Within that stretch it comes nearest at 0.45 eV, where ε is −66 + 72i along a, −42 + 55i along b and 28 + 77i along c."]}, "run_times": {"this_property": ["r²SCAN single point with independent-particle optics (12 atoms, 324 k-points, 162-point k-mesh for the optics, 209 bands, k·p interpolation between the k-points): 9.7 min on 4 vCPUs (Intel Xeon)."]}}